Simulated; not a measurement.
{"step": "CH3CHCHC* → CH2CHCHC* + H*", "face": "Ir(111)", "about": "Part of a network of reactions for the thermal atomic layer deposition of Ir on itself. The slab was cut from the crystal at rev-vdW-DF2's lattice (a = 3.859 Å), and is 11.1 Å thick, with its lowest 67% of atoms held. In rev-vdW-DF2's tests of this slab with Cl, CO and an adatom, a finer k-mesh than the energies' moved an energy of adsorption by up to 0.02 eV (1.0%), a wider cell (where the site was the same) by 0.05 eV (2.3%), and more held layers by 0.06 eV (2.9%), where the percentages are of those energies' mean size.", "method": "Plane-wave PAW DFT in our DFT code. rev-vdW-DF2 made the structures and vibrations, from starts that learned potentials proposed, and r²SCAN+rVV10, optB88-vdW and RPBE are single points on those structures. optB88-vdW is close kin to rev-vdW-DF2, so their agreement shows little, and RPBE has no dispersion, so it binds large fragments too weakly. A star marks what is adsorbed. Each fragment is alone in its cell on a clean face, where a film that grows is crowded and rough. Energies are electronic, with no zero-point energy unless they say so. The slab is Ir96, with its lowest 64 atoms held, in a cell of 1.03 nm² by 30 Å, with a dipole correction. Its k-mesh is 2×2 shifted for structures and 3×3 shifted for energies, which are extrapolated from a Gaussian smearing of 0.2 eV. Each energy had a search for lower electronic states. rev-vdW-DF2's also tested for a magnet, and the other methods have spin only where it found one. Wavenumbers are with the slab held still, so by the reduced mass the stretch of a bond to one of its atoms is too low, by up to about half where that atom is much the lighter. Reactants and products are each at their lowest found, and apart, from runs that aren't among those timed here. Atoms count as bonded within 1.22 times the sum of their covalent radii plus 0.1 Å, and hollows of different stacking aren't told apart.", "search": "The learned potential PET-MAD began 18 scans and 40 guesses with the bonds half made, and refined the lowest, which it also tried at 24 other places. Another learned potential climbed from 32 copies of the lowest tops. DFT tried 3 of the lowest paths, and a lower one may exist. Moves between sites and conformers are taken to be faster than the step. One calculator jumped between all these structures, which is the likely cause of any warning on its trajectory's energy.", "known_errors": ["Against 15 barriers of small molecules on Ru, Rh, Ir and NiAl, derived from measurements (three are those of functionals that match molecular beams, one of them RPBE), the mean absolute error was 0.41 eV (46% of the mean size) in rev-vdW-DF2, 0.50 (55%) in r²SCAN+rVV10, 0.35 (39%) in optB88-vdW and 0.16 (18%) in RPBE. On average rev-vdW-DF2 put the 7 from the gas 0.56 eV (77%) too low, the 5 splittings on the surface 0.29 eV (31%) too low and the 3 recombinations 0.28 eV (22%) too high. In rev-vdW-DF2, 29 differences between them of over 0.2 eV (0.87 on average) were 58% off, and 86% had the right sign. So rev-vdW-DF2 missed our pass mark (0.2 eV and 25%, with differences under 50% off and 85% right in sign). RPBE met it. Trends between faces are barely tested. No measured case had a halogen, a precursor or a large ligand, or was on Mo or a silicide.", "A random 162 steps were searched again on PET-MAD alone, about three times as hard and from another seed. In rev-vdW-DF2 its top was over 0.1 eV lower (about 14% of a typical barrier) in 24, and that much higher in 11. Only 10 of the lower ones were converged saddles that lead to the products, and those were at most 0.5 eV lower.", "As a test of the program alone, VASP made r²SCAN+rVV10 single points on the same structures for 1099 steps of smaller fragments without spin. Its barriers differed from our DFT code's by a mean 0.004 eV (0.6% of their mean size), and by at most 0.03."], "outcome": "The top is a saddle that was converged on DFT's forces, with a negative curvature along its mode. DFT relaxations from its two sides gave the structures before and after it. Those could stop at 0.05 eV/Å, so either may be a shelf and no true minimum.", "top_above_the_reactants_eV": {"rev-vdW-DF2": 0.66, "r²SCAN+rVV10": 0.61, "optB88-vdW": 0.77, "RPBE": 0.84, "range": "0.23 eV, 32% of their mean size (0.16 eV without RPBE)"}, "reaction_energy_eV": {"rev-vdW-DF2": -0.19, "r²SCAN+rVV10": -0.3, "optB88-vdW": -0.13, "RPBE": -0.03, "range": "0.27 eV, 166% of their mean size (0.17 eV without RPBE)", "signs": "too near zero to tell"}, "rates": {"about": "By transition-state theory, at kT/h over the highest in free energy of the top and the two sides, with no tunnelling, diffusion or count of equivalent paths. Where two fragments meet, a constant is per site, and is to be multiplied by both coverages. The adsorbate's atoms vibrate harmonically on a rigid slab, with imaginary modes and those under 50 cm⁻¹ raised to that, which understates the entropy of what is loosely bound.", "°C": [200, 300, 400], "forward": {"rev-vdW-DF2_zero_point_change_to_the_top_eV": -0.13, "rev-vdW-DF2_prefactor_over_the_top_at_300_°C_per_s": "3.3e+12", "log10_rate_constant_per_s": {"rev-vdW-DF2": [6.9, 7.9, 8.6], "r²SCAN+rVV10": [7.4, 8.3, 9.0], "optB88-vdW": [5.7, 6.9, 7.8], "RPBE": [4.9, 6.3, 7.3], "range": [2.5, 2.0, 1.7], "range_without_RPBE": [1.7, 1.4, 1.2]}}, "backward": {"rev-vdW-DF2_zero_point_change_to_the_top_eV": -0.04, "rev-vdW-DF2_prefactor_over_the_top_at_300_°C_per_s": "4.8e+12", "log10_rate_constant_per_s": {"rev-vdW-DF2": [4.1, 5.6, 6.7], "r²SCAN+rVV10": [3.4, 5.1, 6.2], "optB88-vdW": [3.6, 5.2, 6.3], "RPBE": [3.8, 5.4, 6.5], "range": [0.7, 0.5, 0.5], "range_without_RPBE": [0.7, 0.5, 0.5]}}}, "in_rev-vdW-DF2": {"apart": {"CH3CHCHC*": "C to 3 Ir; C to 1 Ir (×2)", "CH2CHCHC*": "C to 3 Ir; C to 1 Ir (×3)", "H*": "H to 1 Ir"}, "along_the_path": {"before": {"eV_against_the_top_on_the_structures_mesh": -0.66, "parting_C6–H7_Å": 1.1, "bonded": "C to 3 Ir; C to 1 Ir (×2)"}, "top": {"eV_against_the_top_on_the_structures_mesh": 0.0, "parting_C6–H7_Å": 1.49, "bonded": "C to 3 Ir; C to 1 Ir (×3); H to 1 Ir"}, "after": {"eV_against_the_top_on_the_structures_mesh": -0.6, "parting_C6–H7_Å": 2.62, "bonded": "C to 3 Ir; C to 1 Ir (×3); H to 3 Ir"}}, "at_the_top": {"bonds_to_the_slab_Å": {"C1–Ir(s)": [1.98, 2.04, 2.1], "C2–Ir(s)": [2.16], "C4–Ir(s)": [2.15], "C6–Ir(s)": [2.33], "H7–Ir(s)": [1.63]}, "own_bonds_Å": {"C1–C2": 1.44, "C2–H3": 1.1, "C2–C4": 1.51, "C4–H5": 1.11, "C4–C6": 1.51, "C6–H8": 1.11, "C6–H9": 1.09}, "bader_charge_e": -0.35, "bader_charges_e": {"C1": -0.38, "C2": -0.07, "H3": 0.05, "C4": -0.06, "H5": 0.05, "C6": -0.09, "H7": 0.05, "H8": 0.04, "H9": 0.05}, "work_function_eV": {"clean": 5.75, "with_it": 4.88}, "d_band_centre_of_the_bonded_atoms_when_clean_eV": -2.13, "largest_move_of_a_slab_atom_Å": 0.18, "wavenumbers_cm-1": "747i 186 222 244 309 420 445 488 551 578 607 790 825 917 930 988 1115 1152 1164 1209 1288 1397 2078 2894 2916 2999 3043", "structure_Å": "C1 0.00 0.00 1.27; C2 -0.88 -0.83 2.04; H3 -1.56 -0.38 2.77; C4 -0.70 -2.34 2.08; H5 0.10 -2.69 2.75; C6 -2.02 -3.02 2.36; H7 -3.37 -2.98 1.71; H8 -2.60 -2.47 3.13; H9 -1.92 -4.07 2.65; Ir(s) -0.09 1.70 0.15; Ir(s) 1.38 -0.71 0.04; Ir(s) -1.53 -0.65 -0.02; Ir(s) -0.09 -3.01 0.12; Ir(s) -2.83 -3.06 0.18"}}, "run_times": ["a search for a fragment's poses with the learned potential PET-MAD (105 atoms): 218 s on 16 vCPUs (AMD EPYC).", "a search for a step's saddles with the learned potential PET-MAD (105 atoms): 1,112 s on 16 vCPUs (AMD EPYC).", "rev-vdW-DF2 search for a saddle and its ends in our DFT code, with the learned potential PET-MAD choosing the steps (105 atoms): 1,147 s on 16 vCPUs (AMD EPYC).", "rev-vdW-DF2 relaxation of a slab in our DFT code (96 atoms): 58 s on 16 vCPUs (AMD EPYC).", "rev-vdW-DF2 single point on a slab in our DFT code, with a search for lower electronic states, 3 runs (96 to 105 atoms): 37 to 581 s each on 16 vCPUs (AMD EPYC).", "r²SCAN+rVV10 single point on a slab in our DFT code, with a search for lower electronic states, 2 runs (96 to 105 atoms): 276 to 312 s each on 16 vCPUs (AMD EPYC).", "optB88-vdW single point on a slab in our DFT code, with a search for lower electronic states, 2 runs (96 to 105 atoms): 70 to 74 s each on 16 vCPUs (AMD EPYC).", "RPBE single point on a slab in our DFT code, with a search for lower electronic states, 2 runs (96 to 105 atoms): 52 to 78 s each on 16 vCPUs (AMD EPYC).", "searches for saddles and their ends with a learned potential, and not DFT (105 atoms): 18 s on one shared H100.", "rev-vdW-DF2 force constants of an adsorbate by finite differences in our DFT code, 2 runs (105 atoms): 561 to 721 s each on 16 vCPUs (AMD EPYC)."]}